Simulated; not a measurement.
{"fragment": "CHCHCHCHCHC", "formula": "C6H5", "face": "TiN(100)", "about": "Part of a network of reactions for the thermal atomic layer deposition of TiN on itself. The slab was cut from the crystal at rev-vdW-DF2's lattice (a = 4.230 Å), and is 6.4 Å thick, with its lowest 50% of atoms held and N and Ti outermost. In rev-vdW-DF2 it had the lowest surface energy of 6 endings with the film's own formula, of 6 low-index faces that aren't polar, each in its smallest cell. In rev-vdW-DF2's tests of this slab with Cl, CO and an adatom, a finer k-mesh than the energies' moved an energy of adsorption by up to 0.03 eV (1.4%), a wider cell (where the site was the same) by 0.010 eV (0.5%), and more held layers by 0.12 eV (6.2%), where the percentages are of those energies' mean size. Its low work function can bring the program's warning of density in the vacuum, but 7.5 Å more vacuum moved the energies of NH₃, NH₂ and Br by under 0.001 eV (0.1% of their binding). Vibrations are taken on a rigid slab, so by the reduced mass the stretch of a bond to one of its N, other than H's, can be a quarter or more too low.", "method": "Plane-wave PAW DFT. rev-vdW-DF2 made the structures and vibrations, from starts that learned potentials proposed, and r²SCAN+rVV10, optB88-vdW and RPBE are single points on those structures. optB88-vdW is close kin to rev-vdW-DF2, so their agreement shows little, and RPBE has no dispersion, so it binds large fragments too weakly. A star marks what is adsorbed. Each fragment is alone in its cell on a clean face, where a film that grows is crowded and rough. Energies are electronic, with no zero-point energy unless they say so. The slab is Ti48N48, with its lowest 48 atoms held, in a cell of 1.07 nm² by 25 Å, with a dipole correction. Its k-mesh is 2×2 shifted for structures and 3×3 for energies, which are extrapolated from a Gaussian smearing of 0.2 eV. Each energy had a search for lower electronic states. rev-vdW-DF2's also tested for a magnet, and the other methods have spin only where it found one. Free molecules and solids were relaxed in rev-vdW-DF2 too, in cells and meshes of their own, and each method has one cutoff for them and the slab. Atoms count as bonded within 1.22 times the sum of their covalent radii plus 0.1 Å, and hollows of different stacking aren't told apart. Wavenumbers are with the slab held still, so by the reduced mass the stretch of a bond to one of its atoms is too low, by up to about half where that atom is much the lighter.", "search": "The learned potential PET-MAD relaxed 112 starts, which were made by docking it at random sites. It then tried 96 changes to the lowest. Another learned potential relaxed 144 more starts. DFT relaxed 5 of the proposed structures.", "known_errors": ["Against 9 binding energies of H, O and small molecules on Ru, Rh and Ir, derived from measurements, the mean absolute error was 0.33 eV (29% of the mean size) in rev-vdW-DF2, 0.49 (43%) in r²SCAN+rVV10, 0.33 (29%) in optB88-vdW and 0.29 (25%) in RPBE. In rev-vdW-DF2, all of them were too strong. RPBE's error is mostly that of NH₃ and two alkanes, which it binds too weakly or not at all. In rev-vdW-DF2, 7 differences between them of over 0.2 eV (0.61 on average) were 25% off, and 100% had the right sign. So rev-vdW-DF2 missed our pass mark (0.2 eV and 25%, with differences under 50% off and 85% right in sign). Trends between faces are barely tested. No measured case had a halogen, a precursor or a large ligand, or was on Mo or a compound.", "A random 75 early fragments were searched again, about three times as hard and from another seed. In rev-vdW-DF2 that found a state over 0.1 eV lower (3% of a mean formation energy) in 6 of them, by at most 0.8 eV. The larger ones among them had had about 50 to 65 starts on PET-MAD, where later ones have 112."], "first_starts_that_became_something_else_on_PET-MAD": {"cyclo[CCHCHCHCHCH]*": 8, "CHCHCHC* + C2H2*": 2, "CHCHCHCHCCH*": 2, "cyclo[CCH(CHCH)CHCH]*": 1, "others": 3}, "formation_energy_eV": {"reaction": "6 CH4(g) → CHCHCHCHCHC* + 9.5 H2(g)", "rev-vdW-DF2": 8.49, "r²SCAN+rVV10": 9.2, "optB88-vdW": 8.3, "RPBE": 10.38, "range": "2.08 eV, 23% of their mean size (0.90 eV without RPBE)", "signs": "agree"}, "in_rev-vdW-DF2": {"bonded": "C to 1 N and 2 Ti; C to 1 Ti (×2); H to 1 Ti", "bonds_to_the_slab_Å": {"C1–N(s)": [1.4], "C1–Ti(s)": [2.09, 2.33], "C6–Ti(s)": [2.5], "H7–Ti(s)": [2.14], "C10–Ti(s)": [2.16]}, "own_bonds_Å": {"C1–C2": 1.4, "C2–C4": 1.43, "C4–C6": 1.38, "C6–C8": 1.44, "C8–C10": 1.37}, "bader_charge_e": -0.84, "bader_charges_e": {"C1": -0.09, "C2": -0.11, "C4": -0.02, "C6": -0.17, "C8": -0.05, "C10": -0.41}, "work_function_eV": {"clean": 3.17, "with_it": 3.7}, "d_band_centre_of_the_bonded_atoms_when_clean_eV": 0.79, "largest_move_of_a_slab_atom_Å": 0.27, "wavenumbers_cm-1": "94 127 150 216 244 307 340 390 454 486 527 646 681 756 783 868 915 960 1023 1062 1183 1204 1234 1258 1282 1397 1452 1515 2922 2932 2962 3019 3038", "poses_and_their_eV_above_it_on_the_structures_mesh": [["C to 1 N and 2 Ti; C to 1 Ti (×2); H to 1 Ti", 0.0], ["C to 1 N and 2 Ti; C to 1 Ti (×3)", 0.11], ["C to 1 N and 2 Ti; C to 1 Ti (×3)", 0.28], ["C to 1 N and 2 Ti; C to 1 Ti (×2); C to 2 Ti", 0.34], ["C to 1 N and 2 Ti; C to 1 Ti", 0.46]], "structure_Å": "C1 0.00 0.00 1.24; C2 0.45 0.73 2.35; H3 1.09 0.17 3.04; C4 -0.03 1.99 2.83; H5 0.52 2.44 3.66; C6 -1.17 2.63 2.37; H7 -1.81 2.04 1.70; C8 -1.87 3.78 2.89; H9 -1.53 4.16 3.86; C10 -2.91 4.38 2.22; H11 -3.38 5.21 2.79; Ti(s) 1.69 0.93 -0.07; Ti(s) 0.00 -1.64 -0.06; N(s) -0.51 0.57 0.07; Ti(s) -0.89 2.70 -0.11; Ti(s) -3.37 4.25 0.12"}, "run_times": ["a search for a fragment's poses with the learned potential PET-MAD (107 atoms): 601 s on 16 vCPUs (AMD EPYC).", "relaxations with a learned potential, and not DFT (107 atoms): 29 s on one shared H100.", "rev-vdW-DF2 relaxation of a slab, 6 runs (96 to 107 atoms): 72 to 493 s each on 16 vCPUs (AMD EPYC, Intel Xeon).", "rev-vdW-DF2 single point on a slab, with a search for lower electronic states, 3 runs (96 to 107 atoms): 53 to 2,122 s each on 16 vCPUs (AMD EPYC, Intel Xeon).", "r²SCAN+rVV10 single point on a slab, with a search for lower electronic states, 2 runs (96 to 107 atoms): 141 to 154 s each on 16 vCPUs (AMD EPYC).", "optB88-vdW single point on a slab, with a search for lower electronic states, 2 runs (96 to 107 atoms): 53 to 372 s each on 16 vCPUs (AMD EPYC, Intel Xeon).", "RPBE single point on a slab, with a search for lower electronic states, 2 runs (96 to 107 atoms): 58 to 125 s each on 16 vCPUs (AMD EPYC, Intel Xeon).", "rev-vdW-DF2 force constants of an adsorbate by finite differences in the DFT code, 2 runs (107 atoms): 832 to 1,006 s each on 16 vCPUs (AMD EPYC, Intel Xeon)."]}